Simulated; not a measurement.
{"material": "amorphous Hf₃₉Zr₃₆La₂₅ oxynitride with 40% N", "nominal_atomic_percent": {"Hf": 15.22, "La": 9.76, "N": 24.39, "O": 36.59, "Zr": 14.05}, "how_its_cells_were_made": "The learned potential PET-MAD-S 1.6 cooled 6 melts of about 101 atoms (starting temperature 4300 to 4500 K) at 95 to 99 K/ps, with its pressure corrected to DFT's, to 45% of their starting temperature, and then to 300 K in a few ps. VASP, in r²SCAN+rVV10 without spin, then relaxed each glass's atoms and volume at 0 K. Springs kept the hot anions from pairing. So fast a quench leaves more disorder than a real glass has, and the composition may really crystallise or unmix.", "cell": "Number 4 of 6. One cell's values scatter about the glass's.", "atoms_in_the_cell": {"Hf": 16, "La": 9, "N": 25, "O": 36, "Zr": 14}, "structure": {"method": "A learned potential's quench, last relaxed in r²SCAN+rVV10 by our DFT code.", "cubic_cell_side_angstrom": 11.268, "positions_angstrom": {"Hf": [[6.08, 0.9, 10.53], [3.33, 3.63, 4.98], [1.61, 0.83, 4.44], [4.1, 7.43, 0.74], [3.96, 6.43, 3.76], [8.01, 6.32, 10.48], [10.14, 5.2, 8.51], [7.38, 3.3, 8.88], [9.8, 4.6, 1.27], [9.53, 2.03, 6.57], [6.66, 9.1, 10.82], [1.02, 8.71, 4.59], [1.25, 6.56, 1.96], [1.71, 5.82, 6.81], [1.55, 7.19, 9.97], [6.74, 10.24, 2.29]], "La": [[5.07, 4.25, 0.54], [4.96, 5.76, 8.31], [9.48, 10.58, 4.6], [3.74, 1.99, 8.04], [10.45, 1.97, 10.07], [7.46, 10.87, 7.76], [3.73, 9.16, 6.89], [0.61, 11.01, 7.64], [7.0, 4.23, 5.15]], "N": [[11.25, 7.64, 3.19], [0.53, 1.98, 2.98], [2.73, 4.87, 3.23], [7.33, 6.44, 4.5], [8.75, 6.63, 8.6], [5.18, 8.36, 4.18], [9.33, 3.4, 8.16], [6.16, 1.69, 8.65], [2.48, 10.99, 1.52], [2.88, 7.82, 2.41], [7.92, 1.04, 5.85], [0.08, 7.38, 0.34], [11.1, 9.3, 6.08], [8.5, 6.22, 1.45], [2.66, 5.92, 0.1], [5.09, 11.26, 3.08], [0.28, 8.48, 8.9], [5.17, 6.11, 2.06], [11.14, 1.26, 5.59], [0.51, 11.0, 10.57], [2.6, 10.13, 4.83], [5.56, 8.86, 1.3], [5.88, 2.09, 1.09], [0.04, 4.83, 2.6], [7.32, 10.91, 0.49]], "O": [[8.65, 3.4, 2.31], [5.57, 10.67, 6.2], [8.1, 8.87, 3.0], [5.22, 2.55, 5.1], [0.94, 5.32, 9.05], [2.98, 8.62, 10.61], [9.33, 3.68, 5.31], [9.12, 9.52, 8.84], [1.19, 4.25, 5.41], [3.05, 2.92, 0.67], [10.97, 6.28, 6.93], [4.71, 5.17, 5.11], [9.98, 1.28, 0.99], [2.69, 1.77, 5.91], [3.98, 3.9, 9.61], [4.08, 0.72, 10.77], [2.31, 7.2, 5.41], [7.73, 0.56, 3.21], [9.53, 4.85, 10.5], [5.56, 7.73, 7.15], [1.54, 2.36, 9.13], [9.81, 0.72, 8.12], [6.7, 4.73, 10.13], [5.95, 7.17, 10.45], [0.44, 3.58, 0.27], [3.08, 2.18, 3.32], [5.88, 10.27, 9.47], [8.52, 8.29, 11.07], [3.17, 4.38, 7.01], [8.32, 9.09, 6.2], [10.23, 9.85, 1.26], [6.51, 4.34, 7.37], [2.83, 10.83, 8.46], [2.8, 7.01, 8.14], [8.0, 2.16, 10.61], [0.33, 10.54, 3.53]], "Zr": [[9.83, 7.96, 1.82], [10.42, 9.29, 10.4], [6.9, 7.03, 2.63], [6.68, 8.02, 5.54], [9.94, 8.16, 7.47], [2.56, 10.61, 10.61], [1.69, 3.44, 2.08], [8.03, 1.68, 1.44], [3.77, 9.62, 3.2], [0.3, 0.09, 1.59], [10.98, 3.54, 4.27], [6.07, 0.79, 4.85], [4.0, 1.22, 1.69], [2.05, 3.95, 10.24]]}}, "density": {"method": "The volume that VASP's r²SCAN+rVV10 gave after the learned potential's quench.", "known_error": "It was 4% from the measured density (root mean square) in 45 oxide glasses and dense films.", "g_per_cm3": 7.32}, "thermal_conductivity": {"method": "Calculated by the harmonic theory of Allen and Feldman, in r²SCAN+rVV10 without spin, by our plane-wave PAW DFT code. That relaxed the cell's atoms again at its volume, to 0.003 eV/Å, and found its force constants by perturbation theory, at 500 eV and Γ. They were interpolated to 4×4×4 wavevectors, with the long-ranged forces of the Born charges. A mode's diffusivity sums its couplings to the others by the heat flux, and we gave that sum's delta function a Gaussian's standard deviation of 1 meV, which is four spacings of the lower half of the modes. The modes have Bose–Einstein statistics, and the structure is frozen at every temperature. Anharmonicity, the long free paths of sound waves, any electrons' heat and a film's interfaces are left out.", "known_error": "It usually reads low, and it failed its check on films. For about 55 bulk oxide glasses at room temperature, it gave a median 0.8 of the measured value, and 0.65 to 1.1 for eight in ten. About a quarter of those were measured as diffusivities, which we multiplied by our own heat capacities. For 19 oxide and nitride films the median was 0.8 too, but that range was 0.5 to 1.6, and it predicted the changes between one laboratory's films no better than assuming none. In–Zn and In–Ga–Zn oxides read 0.45 to 0.75, and no oxide of Hf or Zr could be checked. Other temperatures are nearly unchecked, and the cold values can be much lower still, as Si₃N₄'s was at 100 K.", "at_300_k_w_per_m_k": 0.741, "along_x_y_and_z_at_300_k_w_per_m_k": [0.758, 0.744, 0.721], "by_temperature_w_per_m_k": {"100 K": 0.381, "150 K": 0.517, "200 K": 0.618, "250 K": 0.69, "300 K": 0.741, "400 K": 0.804, "500 K": 0.838, "600 K": 0.859}}, "dielectric_response": {"method": "Perturbation theory in r²SCAN+rVV10 by our DFT code, on a shifted 2×2×2 mesh, with the ions' part from the harmonic modes at Γ. One soft mode can dominate that part in a cell.", "known_error": "These weren't themselves checked against measurements. In 356 oxide cells both constants were a median 2% above those of a method in VASP, whose static constant erred by about 25% against measured oxides. That one was 1.6 to 1.8 times too high for five of nine films with much La or Zr, and only 0.4 to 0.6 of the four highest measured constants, those of Nb₂O₅, SrTa₂O₆, LaLuO₃ and a bismuth borate.", "electronic_dielectric_constant": 5.65, "static_dielectric_constant": 27.3, "mean_born_charges_e": {"Hf": 4.6, "La": 4.36, "N": -3.34, "O": -2.71, "Zr": 4.85}}, "run_times": ["r²SCAN+rVV10 relaxation, perturbation theory with a field and Allen–Feldman sums in our DFT code (100 atoms): 882 s on 16 vCPUs (AMD EPYC)."]}